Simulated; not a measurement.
{"formula": "La4Au", "space_group": "I4/mmm", "property": "magnetic moments under pressure", "method": {"name": "r²SCAN, from cells of slightly less and more volume with the shape and atoms relaxed, at 0 K", "program": "dft", "known_error": "In our tests of r²SCAN on three strongly magnetic metals, the net moment's fall with pressure was within 12% of the measured one in two of them, but three times too small in YFe₂, and in 29 crystals whose d ln m/d ln V was 1 or more, another meta-GGA found no magnetic order in half, and typically differed by a factor of two in the rest."}, "notes": ["The values leave out spin–orbit coupling.", "The remaining notes are on the crystal's structure and ground state.", "r²SCAN can give a metal moments that are too large, or that the real one lacks, and can choose the wrong order."], "values": {"log_moment_slope_with_log_volume": 0.96, "hydrostatic_bulk_modulus_GPa": 36.8}, "structure": {"cell": {"a": 3.812, "c": 23.338}, "sites": [["La", "4e", 0, 0, 0.1945], ["La", "4e", 0, 0, 0.4217], ["Au", "2a", 0, 0, 0]], "relaxed_in": "r²SCAN", "starting_structure": "a calculated one from the Alexandria database"}, "ground_state": {"method": "r²SCAN", "program": "dft", "energy_above_hull_meV_per_atom": 13, "magnetic_order": "ferromagnetic"}, "notes_on_the_results": {"notes": ["With 2% less and more volume (steps of 0.02 in ln V), and the shape and atoms relaxed, in the same magnetic order, the pressure changes by +0.76 and −0.72 GPa, which is a bulk modulus of 36.8 GPa. Each 1% of volume changes a by 0.32% and c by 0.37%.", "The integral of the spin density's size, which is 0.64 μB per atom, changes by −2.05% when squeezed and by +1.78% when stretched, so d ln m/d ln V is 0.96. The net moment changes by +0.012 and −0.012 μB per formula unit."]}, "run_times": {"this_property": ["r²SCAN relaxation in a fixed cell, 5 runs (5 atoms, 675 k-points, spin-polarised): from 19 s (1 step) to 52 s (3 steps) on 16 vCPUs (Intel Xeon), summing to 2.7 min."]}}